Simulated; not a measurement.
{"formula": "SrAu10In", "space_group": "Pmmm", "property": "orbital make-up of the electronic states", "method": {"name": "r²SCAN, with Löwdin's projections of the states", "program": "our DFT code", "known_error": "In our tests on 61 crystals, our DFT code and VASP agreed within 0.05 eV on a centre and 1 point on a share nine times in ten, but another choice of orbitals often changes a share by 10 to 60% of itself, and typically moves a centre by 0.1 eV, or by 0.3 for an early metal's d and 0.7 for a metal's p."}, "notes": ["Our DFT code projects the states on free atoms' orbitals, made orthogonal by Löwdin's method, and our own script averages over energy, so counts and shares are approximate.", "A shell's centre is the mean energy of the middle 80% of its filled states, over all its element's atoms, and its marks are the means around their 10% and 90% points. Its count includes its share of the bonds, so a formally empty shell has one too.", "Energies are from the Fermi level, and states are counted down to −12 eV, or −17 for In 5s and In 5p. A shell may have gaps between its marks, so its centre is a mean and needn't be a level. Weight in a distant band can pull a mark far out, and the centre too.", "Densities of states are of both spins, and are converged to about 5%, except beside narrow peaks and in dips. Those at the Fermi level are averaged over about 0.1 eV, so beside a steep edge they take in its tail.", "The empty d shell of Sr is projected on for the shares, and not for the counts.", "The d shell of Sr is wide enough to take in part of the neighbours' states, so its weight at the Fermi level can be too high.", "These states are calculated without spin–orbit coupling, which would split Au 5d and In 5p."], "caution": "Some of these results are doubtful; see the notes after them.", "values": {"filled_shells": {"Au 5d": {"electrons_per_atom": 9.8, "centre_eV": -4.52, "lower_mark_eV": -6.4, "upper_mark_eV": -2.7}, "In 5s": {"electrons_per_atom": 1.7, "centre_eV": -4.61, "lower_mark_eV": -7.5, "upper_mark_eV": -1.3}, "In 5p": {"electrons_per_atom": 1.8, "centre_eV": -3.66, "lower_mark_eV": -7.0, "upper_mark_eV": -0.3}}, "states_at_the_fermi_level_per_eV_per_atom": 0.34, "mean_states_per_eV_per_atom_in_ranges_from_the_fermi_level": {"−1.5 to 0 eV": 0.25, "−0.3 to 0 eV": 0.31, "0 to 0.3 eV": 0.32, "0 to 1.5 eV": 0.37}, "shares_at_the_fermi_level_percent": {"Au 5d": 25, "In 5p": 19, "Sr 4d": 8, "In 5s": 4, "the rest": 44}, "states_at_the_fermi_level_per_eV_per_atom_of_its_element": {"Sr 4d": 0.31, "Au 5d": 0.1, "In 5s": 0.14, "In 5p": 0.79}}, "structure": {"cell": {"a": 4.66, "b": 5.638, "c": 9.578}, "sites": [["Sr", "1a", 0, 0, 0], ["Au", "1d", 0.5, 0, 0.5], ["Au", "1f", 0.5, 0.5, 0], ["Au", "2q", 0, 0, 0.3411], ["Au", "2r", 0, 0.5, 0.1909], ["Au", "4v", 0.5, 0.2429, 0.2426], ["In", "1g", 0, 0.5, 0.5]], "relaxed_in": "r²SCAN", "starting_structure": "a calculated one from the Alexandria database"}, "ground_state": {"method": "r²SCAN", "program": "our DFT code", "energy_above_hull_meV_per_atom": 38, "magnetic_order": "none"}, "notes_on_the_results": {"notes": ["Within 1.5 eV of the Fermi level the density of states, per eV and atom and averaged over about 0.1 eV, is highest (0.40) at +1.15 eV. Within 1.5 eV of the Fermi level it is lowest (0.21) at −1.30 eV.", "The rest of the states lies in shells that aren't named, such as most elements' outer s, or in no orbital, as between the atoms. At the Fermi level it is so large that the named shells are a poor description. Most metals' empty p shells aren't projected on, so their neighbours' counts and shares take in part of that weight."]}, "run_times": {"this_property": ["Our DFT code, r²SCAN single point with density of states, 2 runs (12 atoms, 224 k-points, 1,176-point k-mesh for the density of states): 54 to 73 s each on 16 vCPUs (Intel Xeon).", "Of these, the runs added for the analysis of the shells (methods run: r²SCAN) used 19 vCPU-minutes.", "Of these, the runs added for the analysis of the Fermi level (methods run: r²SCAN) used 14 vCPU-minutes.", "A calculation may also rest on runs that weren't added for it."]}}